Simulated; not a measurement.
{"material": "ScB₁₂ on 4H-SiC(0001)", "family": "contacts to silicon carbide", "design": {"semiconductor": "4H-SiC", "face": "(0001)", "contact": "ScB12"}, "name": "ScB₁₂ on 4H-SiC(0001)", "semiconductor": "4H-SiC", "semiconductor_face": "(0001)", "contact": "ScB12", "contact_structure": "relaxed from COD 1511397", "contact_space_group": "Fm-3m", "spin": "none, so any magnetic order is left out", "terminating_element": null, "segregated_element": null, "method": "Periodic cells of alternating semiconductor and contact, each with two interfaces and its own orientation of the contact, which takes the strain. The learned potential PET-MAD chose each cell's endings and arrangement. Our DFT code then relaxed all but the semiconductor's middle in r²SCAN (PAW, 480 eV). A barrier joins r²SCAN's Fermi level to the bulk's HSE06 band edges through the electrostatic potential in that middle, with spin–orbit coupling in the valence edge. It is the named face's, and the interface energy is the mean of that face's and the opposite one's. The interface energy is against the bulk semiconductor and the strained contact, whose strain energy is the learned potential's, at the chemical potentials given, which are in the middle of any range that is left free, and against the pure element for any added atoms. That with no reservoir has each cell at the potentials that favour it least, of those that the two crystals allow. A relaxation has settled once its forces are under 0.12 eV/Å and the next step promises under 0.03 eV, or once they are under 0.35 eV/Å and two steps have gained under 0.03 eV.", "check_against_measurements": {"summary": "This method failed its comparison with measurements on such contacts. Against 8 published barriers of cleanly laid or reacted contacts on bare 6H-SiC, it was 0.39 eV off (root mean square), and 0.18 eV too high on average. Seven more, on oxygen-covered 3C-SiC, were 0.71 eV too low. Over all 15, the difference between two contacts was 0.51 eV off, which is worse than the 0.41 eV of predicting none, and had the right sign in only 12 of 23 pairs that differ by 0.2 eV or more. Most compounds, and interface energies, are unchecked. The calculated gaps are 0.11 to 0.14 eV under the measured ones in Hara's thesis (Kyoto University). So these values are this method's, and aren't known to be a real contact's.", "properties": {}}, "notes": ["with one cell, the barrier is that of the arrangement found, and another search could give a different one", "on this polar face the barrier is rough, as the potential's slope in the semiconductor's middle is followed in a straight line to the face", "every interface is clean and at 0 K; the search lets the outer 3 to 4 Å of each crystal mix, which for a reactive metal can take up most or all of the contact, as that may be only 11 Å thick", "the search is short and can miss the lowest arrangement, and the barriers have no image lowering or band bending", "the k-mesh is shifted to leave out the zone's centre, so states at a band's very edge aren't sampled; a negative barrier means that the Fermi level lies in the band, and its size is rough", "VASP supplied the band edges' small steps from the k-mesh to the true extrema, and the spin–orbit shift", "the search could add or remove outer atoms, so the element that meets the contact needn't be the one that usually ends this face"], "electron_barrier_eV": 0.71, "hole_barrier_eV": 2.42, "hse06_band_gap_eV": 3.14, "interface_energy_J_per_m2": 1.43, "interface_energy_with_no_reservoir_J_per_m2": 1.8, "values_are": "means over the cells", "cells_without_a_result": 0, "barrier_standard_error_eV": 0.27, "barrier_standard_error_is": "from the 0.27 eV by which such a contact's cells usually scatter", "chemical_potentials_against_the_elements_eV": {"Si": -0.36, "C": -0.36, "Sc": -1.49, "B": -0.12}, "cells": [{"contact_face": "(111)", "contact_strains_percent": [1.8, 1.8], "area_angstrom2": 24.6, "formula": "C27B39Sc4Si27", "electron_barrier_eV": 0.71, "hole_barrier_eV": 2.42, "interface_energy_J_per_m2": 1.43, "rough_electron_barrier_at_the_opposite_face_eV": 1.9, "k_mesh": [6, 6, 1], "largest_force_eV_per_angstrom": 0.094, "relaxation_settled": true, "thickest_mixed_layer_angstrom": 0.0, "contact_atoms": 43, "contact_atoms_over_3.6_angstrom_from_the_semiconductors": 29, "structure_from_the_learned_potential": {"lattice_angstrom": [[0.0, 5.327, 0.0], [-4.614, -2.664, 0.0], [-1.533, -0.881, 37.078]], "species": ["B", "B", "B", "B", "B", "B", "B", "B", "B", "Sc", "B", "B", "B", "C", "C", "C", "Si", "Si", "Si", "C", "C", "C", "Si", "Si", "Si", "C", "C", "C", "Si", "Si", "Si", "C", "C", "C", "Si", "Si", "Si", "C", "C", "C", "Si", "Si", "Si", "C", "C", "C", "Si", "Si", "Si", "C", "C", "C", "Si", "Si", "Si", "C", "C", "C", "Si", "Si", "Si", "C", "C", "C", "Si", "Si", "Si", "Sc", "B", "B", "B", "B", "B", "B", "B", "B", "B", "B", "B", "B", "Sc", "B", "B", "B", "B", "B", "B", "B", "B", "B", "B", "B", "B", "Sc", "B", "B", "B"], "cartesian_positions_angstrom": [[-3.083, 0.071, -14.685], [-0.08, 5.286, -14.675], [-1.578, 4.423, -14.624], [-1.481, 2.612, -14.674], [-3.081, 1.802, -14.633], [0.015, 1.744, -14.62], [-3.758, 2.734, -13.202], [-3.443, -0.787, -13.204], [-2.04, 3.365, -13.2], [-1.545, 0.88, -12.686], [-4.439, 1.922, -11.853], [-3.809, 0.212, -11.857], [-0.994, 3.185, -11.854], [-0.017, 5.295, -10.403], [-3.094, 0.026, -10.405], [-1.506, 2.662, -10.401], [-4.6, -0.91, -9.772], [-3.066, 1.795, -9.772], [-1.564, -0.893, -9.772], [-3.068, 1.783, -7.875], [-1.551, -0.888, -7.876], [-4.61, -0.902, -7.876], [-4.614, 0.886, -7.26], [-1.538, 0.886, -7.243], [-3.076, 3.549, -7.235], [-1.538, 0.887, -5.347], [-3.076, -1.777, -5.342], [-4.614, 0.887, -5.356], [-4.614, -0.888, -4.726], [-1.537, 4.438, -4.726], [-3.077, 1.774, -4.726], [-4.614, -0.888, -2.836], [-1.538, 4.44, -2.836], [-3.076, 1.776, -2.836], [-3.076, 0.0, -2.205], [0.0, 0.0, -2.205], [-1.538, 2.664, -2.205], [-3.076, 0.0, -0.312], [0.0, 0.0, -0.312], [-1.538, 2.664, -0.312], [-4.614, -0.888, 0.312], [-1.538, 4.44, 0.312], [-3.076, 1.776, 0.312], [-4.614, -0.888, 2.199], [-1.538, 4.44, 2.199], [-3.076, 1.776, 2.199], [-1.538, 0.888, 2.83], [-3.076, -1.776, 2.83], [-4.614, 0.888, 2.83], [-1.534, 0.892, 4.73], [-3.074, -1.779, 4.73], [-4.617, 0.889, 4.73], [-4.603, -0.885, 5.347], [-1.543, 4.448, 5.347], [-3.079, 1.768, 5.347], [-4.596, -0.883, 7.247], [-1.548, -0.872, 7.246], [-3.081, 1.762, 7.246], [-1.537, 2.666, 7.815], [-4.613, 2.666, 7.853], [-3.075, 0.002, 7.927], [-1.538, 2.667, 9.658], [-4.614, 2.667, 9.745], [-3.077, 0.002, 9.931], [-1.439, 4.355, 10.403], [-3.05, 1.908, 10.405], [-0.125, 1.737, 10.406], [-3.069, 0.004, 12.274], [-1.298, 3.675, 12.428], [-2.528, 2.366, 12.427], [-0.779, 1.954, 12.428], [-1.526, 0.95, 13.89], [-0.048, 3.529, 13.898], [-3.019, 3.52, 13.892], [-3.158, 1.733, 13.91], [-1.528, -0.787, 13.909], [-4.524, -0.938, 13.909], [-2.172, 1.856, 15.354], [-0.51, 2.508, 15.356], [-1.908, 3.625, 15.354], [0.002, 5.327, 16.042], [-2.673, 0.958, 16.715], [-2.435, -0.819, 16.718], [-4.1, -0.139, 16.723], [-3.089, 1.851, 18.16], [-0.069, 1.742, 18.177], [-1.562, 0.878, 18.149], [-3.092, 3.576, 18.127], [0.013, 3.542, 18.148], [-1.482, 4.401, 18.181], [-3.643, -0.864, 19.602], [-2.039, -0.063, 19.61], [-3.53, 0.933, 19.601], [-1.54, 2.662, 20.301], [-4.147, -1.736, 20.969], [-4.037, 1.804, 20.97], [-1.031, -0.061, 20.977]]}, "structure_relaxed_in_r2scan": {"lattice_angstrom": [[0.0, 5.327, 0.0], [-4.614, -2.664, 0.0], [-1.511, -0.875, 37.1]], "species": ["B", "B", "B", "B", "B", "B", "B", "B", "B", "Sc", "B", "B", "B", "C", "C", "C", "Si", "Si", "Si", "C", "C", "C", "Si", "Si", "Si", "C", "C", "C", "Si", "Si", "Si", "C", "C", "C", "Si", "Si", "Si", "C", "C", "C", "Si", "Si", "Si", "C", "C", "C", "Si", "Si", "Si", "C", "C", "C", "Si", "Si", "Si", "C", "C", "C", "Si", "Si", "Si", "C", "C", "C", "Si", "Si", "Si", "Sc", "B", "B", "B", "B", "B", "B", "B", "B", "B", "B", "B", "B", "Sc", "B", "B", "B", "B", "B", "B", "B", "B", "B", "B", "B", "B", "Sc", "B", "B", "B"], "cartesian_positions_angstrom": [[-3.083, 0.057, -14.697], [-0.069, 5.287, -14.69], [-1.572, 4.427, -14.643], [-1.492, 2.616, -14.696], [-3.074, 1.79, -14.648], [0.006, 1.746, -14.646], [-3.738, 2.71, -13.206], [-3.478, -0.8, -13.209], [-2.035, 3.389, -13.21], [-1.539, 0.878, -12.715], [-4.443, 1.932, -11.875], [-3.797, 0.213, -11.88], [-1.001, 3.182, -11.878], [-0.012, 5.293, -10.399], [-3.098, 0.028, -10.405], [-1.503, 2.669, -10.401], [-4.601, -0.91, -9.769], [-3.063, 1.796, -9.769], [-1.561, -0.888, -9.768], [-3.064, 1.785, -7.872], [-1.552, -0.884, -7.872], [-4.61, -0.902, -7.873], [-4.613, 0.888, -7.262], [-1.538, 0.888, -7.244], [-3.076, 3.551, -7.235], [-1.537, 0.888, -5.345], [-3.075, -1.776, -5.341], [-4.613, 0.888, -5.357], [-4.613, -0.887, -4.729], [-1.536, 4.439, -4.729], [-3.076, 1.775, -4.729], [-4.614, -0.888, -2.836], [-1.538, 4.44, -2.836], [-3.076, 1.776, -2.836], [-3.076, 0.0, -2.205], [0.0, 0.0, -2.205], [-1.538, 2.664, -2.205], [-3.076, 0.0, -0.312], [0.0, 0.0, -0.312], [-1.538, 2.664, -0.312], [-4.614, -0.888, 0.312], [-1.538, 4.44, 0.312], [-3.076, 1.776, 0.312], [-4.614, -0.888, 2.199], [-1.538, 4.44, 2.199], [-3.076, 1.776, 2.199], [-1.538, 0.888, 2.83], [-3.076, -1.776, 2.83], [-4.614, 0.888, 2.83], [-1.536, 0.891, 4.73], [-3.075, -1.78, 4.73], [-4.619, 0.888, 4.73], [-4.605, -0.887, 5.346], [-1.545, 4.446, 5.346], [-3.081, 1.766, 5.346], [-4.601, -0.887, 7.243], [-1.548, -0.877, 7.243], [-3.083, 1.761, 7.242], [-1.54, 2.663, 7.818], [-4.615, 2.662, 7.856], [-3.078, -0.001, 7.924], [-1.543, 2.661, 9.653], [-4.618, 2.66, 9.742], [-3.08, -0.002, 9.928], [-1.434, 4.343, 10.418], [-3.055, 1.914, 10.418], [-0.142, 1.724, 10.419], [-3.078, 0.006, 12.283], [-1.305, 3.662, 12.429], [-2.529, 2.361, 12.431], [-0.794, 1.947, 12.423], [-1.526, 0.949, 13.913], [-0.048, 3.535, 13.947], [-3.021, 3.521, 13.908], [-3.162, 1.736, 13.926], [-1.529, -0.784, 13.909], [-4.525, -0.936, 13.908], [-2.159, 1.839, 15.375], [-0.502, 2.513, 15.375], [-1.916, 3.622, 15.362], [-0.0, 5.335, 15.963], [-2.658, 0.956, 16.729], [-2.437, -0.828, 16.716], [-4.095, -0.145, 16.734], [-3.079, 1.855, 18.169], [-0.055, 1.769, 18.208], [-1.549, 0.904, 18.17], [-3.086, 3.58, 18.126], [0.02, 3.568, 18.131], [-1.477, 4.426, 18.174], [-3.608, -0.877, 19.615], [-2.027, -0.048, 19.615], [-3.541, 0.92, 19.601], [-1.526, 2.668, 20.342], [-4.113, -1.748, 20.977], [-4.038, 1.793, 20.971], [-1.014, -0.046, 20.979]]}}], "notes_on_the_results": {"notes": ["the search could add or remove atoms at the chemical potentials given, as if from a reservoir, and the interface energy includes what that gained; had the two crystals been their only source, with pure elements left over, the same cells would give 1.80 J/m², or less if those elements reacted in turn"]}, "run_times": ["structure search with the learned potential PET-MAD (97 atoms): 473 s on 16 vCPUs (AMD EPYC).", "r²SCAN relaxation in our DFT code (97 atoms): 81 s on 16 vCPUs (AMD EPYC).", "r²SCAN single point in our DFT code (97 atoms): 125 s on 16 vCPUs (AMD EPYC)."]}